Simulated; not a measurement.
{"formula": "Ca8P5Br", "space_group": "I-4", "property": "electric field gradients and quadrupole couplings", "method": {"name": "r²SCAN", "program": "dft", "known_error": "In our tests on 74 crystals, 83 quadrupole couplings of various elements lay typically 10% from the measured ones, and within 25% four times in five, though small ones can be far off."}, "notes": ["The gradients are for atoms at rest. Vzz is the tensor's principal value of largest size. A coupling is the size of eQVzz/h, for the isotope's tabulated quadrupole moment Q (Stone, IAEA, INDC(NDS)-0833, 2021). A site's number counts its element's sites in the structure's order.", "The remaining notes are on the crystal's structure and ground state.", "The gap in r²SCAN is typically 20 to 30% too narrow, by our tests."], "structure": {"cell": {"a": 8.803, "c": 8.749}, "sites": [["Ca", "8g", 0.0691, 0.3081, 0.9292], ["Ca", "8g", 0.0736, 0.1671, 0.3085], ["P", "2a", 0, 0, 0], ["P", "8g", 0.1341, 0.248, 0.6194], ["Br", "2c", 0, 0.5, 0.25]], "relaxed_in": "r²SCAN", "starting_structure": "a guess, made by putting other elements into another crystal's structure, and relaxing or resizing it with learned potentials"}, "values": {"sites": {"Ca1": {"Vzz_1e21_V_per_m2": 1.84, "asymmetry": 0.17, "isotope": "43Ca", "quadrupole_coupling_size_MHz": 1.82, "highest_NQR_line_MHz": 0.389}, "Ca2": {"Vzz_1e21_V_per_m2": 3.21, "asymmetry": 0.47, "isotope": "43Ca", "quadrupole_coupling_size_MHz": 3.17, "highest_NQR_line_MHz": 0.663}, "P1": {"Vzz_1e21_V_per_m2": 2.74, "asymmetry": 0.0}, "P2": {"Vzz_1e21_V_per_m2": 2.26, "asymmetry": 0.68}, "Br": {"Vzz_1e21_V_per_m2": 0.69, "asymmetry": 0.0, "Vzz_axis": "along c", "isotope": "79Br", "quadrupole_coupling_size_MHz": 5.19, "highest_NQR_line_MHz": 2.59}}}, "ground_state": {"method": "r²SCAN", "program": "dft", "energy_above_hull_meV_per_atom": 0, "magnetic_order": "none"}, "notes_on_the_results": {"notes": ["By Löwdin's projections, Br's p orbital along the axis of Vzz holds 1.80 electrons, and the two across it 1.80 each on average. These counts move charge from anions to cations, so they compare only between sites with like neighbours, and to about 0.03 electron. In our tests an imbalance of under 0.2 electron followed the gradient poorly."]}, "run_times": {"this_property": ["r²SCAN single point with electric field gradients (14 atoms, 108 k-points): 19 s on 4 vCPUs (Intel Xeon).", "r²SCAN single point (14 atoms, 108 k-points): 33 s on 4 vCPUs (Intel Xeon).", "Together these used 3.5 vCPU-minutes."]}}